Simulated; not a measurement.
{"formula": "BeCr2Se4", "space_group": "Fd-3m", "property": "relaxed structure and formation energy", "method": {"name": "r²SCAN", "program": "dft", "known_error": "On compounds other than oxides and halides in our tests, it missed measured formation enthalpies by 0.06 eV per atom and volumes by 1.6% on average. Its competing phases and elements may have used any of our builds. Put on one zero, their energies agreed within 0.13 meV per atom in nine of ten, but about one magnetic run in fifty ended in another state."}, "notes": ["A learned potential took the relaxation's first steps, and DFT finished it. No distortion of lower symmetry was looked for, except any that an order of spins or orbitals brings, so the crystal may be unstable against one.", "The hull is built from a list of measured and predicted phases of these elements, in the same method. Most of those were relaxed by a learned potential and then loosely by DFT, which in a few left the potential's cell as it was.", "In our tests the cohesive energies of 22 transition metals missed by 0.4 eV per atom on average, and a compound carries its elements' errors in proportion.", "The formation energy is relative to hcp Be, antiferromagnetic bcc Cr and trigonal Se.", "Our list of phases has no other structure of this formula, so none was compared.", "Its gap is called direct or indirect in the zone of the magnetic cell, which is twice as large as the crystal's primitive cell and folds its bands.", "r²SCAN can choose the wrong magnetic order, or give one to a crystal that really has none."], "caution": "Some of these results are doubtful; see the notes after them.", "structure": {"origin_choice": 2, "cell": {"a": 10.235}, "sites": [["Be", "8a", 0.125, 0.125, 0.125], ["Cr", "16d", 0.5, 0.5, 0.5], ["Se", "32e", 0.2532, 0.2532, 0.2532]], "relaxed_in": "r²SCAN", "before_relaxation": {"source": "a calculated one, made by putting other elements into a structure from the Materials Project or the Crystallography Open Database and relaxing it with the learned potential PET-OMat", "space_group": "Fd-3m", "origin_choice": 2, "cell": {"a": 10.274}, "sites": [["Be", "8a", 0.125, 0.125, 0.125], ["Cr", "16d", 0.5, 0.5, 0.5], ["Se", "32e", 0.2534, 0.2534, 0.2534]]}}, "values": {"formation_energy_eV_per_atom": -0.86, "energy_above_hull_meV_per_atom": 4, "cohesive_energy_eV_per_atom": 3.84, "band_gap_eV": 1.02, "gap_is_direct": false, "least_direct_gap_eV": 1.25, "density_g_per_cm3": 5.31, "volume_Å3_per_atom": 19.15, "magnetic_order": "antiferromagnetic", "kind_of_order_is_decided_in_this_method": true, "net_moment_μB_per_formula_unit": 0.0, "dimensions_of_bonding": 3, "is_polar": false, "nearest_neighbours_Å": {"Be–Se": 2.27, "Cr–Se": 2.53}, "neighbours": {"Be": "4 Se at 2.27 Å [BeSe₄ tetrahedron]", "Cr": "6 Se at 2.53 Å [CrSe₆ octahedron]", "Se": "1 Be at 2.27 Å and 3 Cr at 2.53 Å"}, "shortest_distances_of_other_pairs_Å": {"Cr–Cr": 3.62}, "lowest_mixture_of_other_formulas": [{"formula": "Cr2Se3", "space_group": "R-3", "share_of_atoms": 0.714, "formation_energy_eV_per_atom": -0.834, "structure_is_from": "the Materials Project"}, {"formula": "BeSe", "space_group": "F-43m", "share_of_atoms": 0.286, "formation_energy_eV_per_atom": -0.939, "structure_is_from": "the Materials Project"}], "energy_above_that_mixture_meV_per_atom": 4}, "notes_on_the_results": {"notes": ["Through its 4 Se, Be shares corners with 12 Cr. Through its 6 Se, Cr shares edges with 6 Cr, and corners with 6 Be.", "The relaxed crystal is itself among the listed phases, one built by analogy with a form of ZnCr₂Se₄.", "In its magnetic order, a distortion shifts atoms by up to 0.02 Å, which is averaged out in the structure that is given.", "Without a U, the gap in r²SCAN of a compound with moments on an open d shell can be several times too narrow."]}, "run_times": {"relaxation_and_ground_state": ["The learned potential PET-OMat, first guess at the structure, which DFT may not use (14 atoms): 8 s on 4 vCPUs (AMD EPYC).", "r²SCAN single point, 9 runs: from 9 s (14 atoms, 4×4×4 k-mesh, light settings) to 47 s (28 atoms, 32 k-points, spin-polarised, light settings) on 4 vCPUs (Intel Xeon), summing to 3.5 min.", "r²SCAN single point (28 atoms, 108 k-points, spin-polarised): 36 s on 16 vCPUs (Intel Xeon).", "r²SCAN relaxation, 2 runs (spin-polarised): 10 s (14 atoms, 4×4×4 k-mesh, 5 steps) and 24 s (28 atoms, 36 k-points, 4 steps) on 16 vCPUs (Intel Xeon).", "r²SCAN single point with band energies, 2 runs (28 atoms, 108 k-points, spin-polarised): 35 s (bands at 6 k-points) and 75 s (bands at 29 k-points) on 16 vCPUs (Intel Xeon).", "Together these used 62 vCPU-minutes."]}}